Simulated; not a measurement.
{"formula": "AmPd2Pt3", "space_group": "P6/mmm", "property": "magnetic ground state among collinear orders", "method": {"name": "r²SCAN", "program": "dft", "known_error": "On compounds of Ce, Yb and the actinides in our tests, it told rightly whether a magnet has a net moment or is an antiferromagnet in 29 of 41, and gave moments to 30 of 43 that have no magnetic order."}, "notes": ["The moments are spins alone, and a site's is that within a sphere whose radius is about 0.4 of its atom's shortest bond.", "The values with spin–orbit coupling rest on a further run, with no atom moved and the spins started along c. All the others leave it out.", "Nearly all the compounds of Am from which the hull is built are copies of like elements' compounds, so a missing competing phase is likelier than usual.", "A partly filled 5f shell has several states in r²SCAN, and a calculation can end in one that is up to 0.1 eV per atom above the lowest, with another gap and another ranking of the magnetic orders. In our tests, r²SCAN's volumes for metals with moments on americium ran from 4 to 15% too large. In our tests against measurement, r²SCAN bound trivalent americium too weakly, by about 0.8 eV for each Am atom, and tetravalent by 0.4. So it can make americium divalent where it really isn't.", "The moments on americium are the spins alone, without the orbital moment. In trivalent americium, the usual kind, the orbital moment cancels the spin, so americium may really have no moment.", "DFT can miss strong correlation in the 5f bands of americium, so the real states at the Fermi level may be quite different.", "r²SCAN can give a metal moments that are too large, or that the real one lacks, and can choose the wrong order."], "caution": "Some of these results are doubtful; see the notes after them.", "structure": {"cell": {"a": 5.345, "c": 4.421}, "sites": [["Am", "1a", 0, 0, 0], ["Pd", "2c", "1/3", "2/3", 0], ["Pt", "3g", 0.5, 0, 0.5]], "relaxed_in": "r²SCAN", "starting_structure": "a guess, made by putting other elements into another crystal's structure, with its cell estimated from like compounds, by learned potentials and a fit to DFT's volumes"}, "values": {"magnetic_order": "antiferromagnetic", "kind_of_order_is_decided_in_this_method": true, "net_moment_μB_per_formula_unit": 0.0, "site_moments_μB": {"Am": [6.28, -6.28]}, "with_spin_orbit": {"sizes_of_spin_moments_μB": {"Am": 6.02}}, "without_it_on_the_same_k_points": {"sizes_of_spin_moments_μB": {"Am": 6.28}}, "list_of_orders": [{"order": "the ground state's order (spins opposed in all of the Am–Am pairs at 4.43 Å and 2/3 at 5.34 Å)", "energy_meV_per_magnetic_atom": -1.0}, {"order": "spins opposed in none of the Am–Am pairs at 4.43 Å and 2/3 at 5.34 Å", "energy_meV_per_magnetic_atom": -0.7}, {"order": "parallel spins", "energy_meV_per_magnetic_atom": 0}, {"order": "spins opposed in all of the Am–Am pairs at 4.43 Å and none at 5.34 Å", "energy_meV_per_magnetic_atom": 7.2}]}, "ground_state": {"method": "r²SCAN", "program": "dft", "energy_above_hull_meV_per_atom": 0}, "notes_on_the_results": {"notes": ["By their coarse meshes of k-points, the list's energies can be several meV off.", "Spins are opposed in all of the Am–Am pairs at 4.42 Å and in 2/3 at 5.34 Å. The spins form alternating (101) layers, 3.2 Å apart.", "This is the lowest state found from four collinear starts. The list's distances and energies, per Am, are from rougher runs with fewer k-points, on the structure relaxed from parallel spins. With the two compared states relaxed and with the full k-points, this state lies 4.6 meV per Am below parallel spins."]}}